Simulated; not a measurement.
{"formula": "La2AgIrO6", "space_group": "R-3", "property": "altermagnetism and spin splitting", "method": {"name": "r²SCAN", "program": "our DFT code", "known_error": "Its classing of a given order agreed with a second analysis for all 137 antiferromagnets in our tests, so it is as sure as the calculated order and structure."}, "notes": ["The values leave out spin–orbit coupling.", "The remaining notes are on the crystal's structure and ground state.", "The ground state's two gaps alone don't show whether spin–orbit coupling has inverted the bands.", "With spin–orbit coupling a gap in r²SCAN is usually too narrow, unless the bands are inverted, so it needn't be nearer the real one than the gap without.", "The magnetic orders were compared without spin–orbit coupling, which is strong on Ir, and can change which is lowest.", "r²SCAN can choose the wrong magnetic order, or give one to a crystal that really has none."], "caution": "The crystal's structure or ground state is in some doubt; see the notes after the results.", "values": {"is_altermagnet": false, "largest_spin_moment_within_a_sphere_μB": 0.8}, "structure": {"cell": {"a": 6.017, "c": 13.226}, "sites": [["Ag", "3a", 0, 0, 0], ["La", "6c", 0, 0, 0.2594], ["Ir", "3b", 0, 0, 0.5], ["O", "18f", 0.0348, 0.288, 0.5832]], "relaxed_in": "r²SCAN", "starting_structure": "a calculated one from the Alexandria database"}, "ground_state": {"method": "r²SCAN", "program": "our DFT code", "energy_above_hull_meV_per_atom": 62, "magnetic_order": "antiferromagnetic"}, "repeats": [{"of": "an analysis of altermagnetism", "report": ["VASP calculated it again in r²SCAN, from its magnetic order and with no atom moved. The largest moment in an atom's sphere is 0.81 μB, where it was 0.80.", "Spin symmetry: it isn't an altermagnet, since a translation takes one spin's atoms to the other's, which makes the two spins' bands the same at every k-point. None of the orders that the ground state searched is one.", "VASP made no search of its own for magnetic orders."], "run_times": {"this_calculation": ["VASP, r²SCAN single point, 2 runs (20 atoms, spin-polarised): 8.0 min (24 k-points, light settings) and 37 min (90 k-points) on 16 vCPUs (AMD EPYC)."]}}], "notes_on_the_results": {"notes": ["In the calculated order, spins are opposed in 1/3 of the Ir–Ir pairs at 5.61 Å and in 2/3 at 6.02 Å. The real crystal's pattern can be another.", "It isn't an altermagnet, since a translation takes one spin's atoms to the other's, which makes the two spins' bands the same at every k-point. None of the orders that were searched is one.", "The remaining notes are on the crystal's structure and ground state.", "Without a U, the gap in r²SCAN of a compound with moments on an open d shell can be several times too narrow."]}}